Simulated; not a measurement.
{"formula": "NiPdTe2", "space_group": "P-1", "property": "relaxed structure and formation energy", "method": {"name": "r²SCAN", "program": "dft", "known_error": "On compounds other than oxides and halides in our tests, it missed measured formation enthalpies by 0.06 eV per atom and volumes by 1.6% on average. Its competing phases and elements may have used any of our builds. Put on one zero, their energies agreed within 0.13 meV per atom in nine of ten, but about one magnetic run in fifty ended in another state."}, "notes": ["A learned potential took the relaxation's first steps, and DFT finished it. No distortion of lower symmetry was looked for, except any that an order of spins or orbitals brings, so the crystal may be unstable against one.", "The values with spin–orbit coupling rest on a further run, with no atom moved. All the others leave it out.", "The hull is built from a list of measured and predicted phases of these elements, in the same method. Most of those were relaxed by a learned potential and then loosely by DFT, which in a few left the potential's cell as it was.", "In our tests the cohesive energies of 22 transition metals missed by 0.4 eV per atom on average, and a compound carries its elements' errors in proportion.", "The states at the Fermi level are averaged over about 0.1 eV.", "A label such as Pd1 counts that element's sites, in the structure's order.", "The formation energy is relative to ferromagnetic fcc Ni, fcc Pd (ferromagnetic in r²SCAN, unlike the real metal; the moments lower that metal by about 10 meV per Pd atom) and trigonal Te.", "Our list of phases has no other structure of this formula, so none was compared."], "structure": {"cell": {"a": 4.145, "b": 6.368, "c": 6.88, "alpha": 87.07, "beta": 93.07, "gamma": 78.75}, "sites": [["Ni", "2i", 0.193, 0.5878, 0.9367], ["Pd", "1a", 0, 0, 0], ["Pd", "1h", 0.5, 0.5, 0.5], ["Te", "2i", 0.0502, 0.3057, 0.7104], ["Te", "2i", 0.3986, 0.2301, 0.2013]], "relaxed_in": "r²SCAN", "before_relaxation": {"source": "a calculated one from the Alexandria database", "space_group": "P-1", "cell": {"a": 4.25, "b": 6.496, "c": 6.611, "alpha": 87.94, "beta": 89.5, "gamma": 76.42}, "sites": [["Ni", "2i", 0.2009, 0.58, 0.9274], ["Pd", "1a", 0, 0, 0], ["Pd", "1h", 0.5, 0.5, 0.5], ["Te", "2i", 0.0515, 0.3001, 0.6995], ["Te", "2i", 0.3965, 0.2257, 0.1915]]}}, "values": {"formation_energy_eV_per_atom": -0.19, "energy_above_hull_meV_per_atom": 105, "cohesive_energy_eV_per_atom": 3.51, "band_gap_eV": 0.0, "states_at_fermi_level_per_eV_per_atom": 0.47, "unenhanced_sommerfeld_coefficient_mJ_per_K2_per_mol_of_atoms": 1.11, "density_g_per_cm3": 7.86, "volume_Å3_per_atom": 22.19, "magnetic_order": "none", "formation_energy_with_spin_orbit_eV_per_atom": -0.182, "band_gap_with_spin_orbit_eV": 0.0, "states_at_fermi_level_with_spin_orbit_per_eV_per_atom": 0.48, "dimensions_of_bonding": 3, "is_polar": false, "nearest_neighbours_Å": {"Ni–Ni": 2.31, "Ni–Te": 2.44, "Ni–Pd": 2.66, "Pd–Te": 2.68}, "neighbours": {"Ni": "2 Ni at 2.31 and 2.65 Å, 5 Te at 2.44 to 2.81 Å and 1 Pd at 2.66 Å", "Pd1": "2 Ni at 2.66 Å and 6 Te (2 at 2.76, 2 at 2.78 and 2 at 3.07 Å)", "Pd2": "6 Te (2 at 2.68, 2 at 2.81 and 2 at 2.85 Å) [PdTe₆ octahedron, angles 73 to 107°]", "Te1": "2 Ni at 2.57 and 2.74 Å and 3 Pd (1 at 2.68, 1 at 2.76 and 1 at 2.85 Å)", "Te2": "3 Ni (1 at 2.44, 1 at 2.61 and 1 at 2.81 Å) and 3 Pd (1 at 2.78, 1 at 2.81 and 1 at 3.07 Å)"}, "lowest_mixture_of_other_formulas": [{"formula": "Ni3Te4", "space_group": "Fd-3m", "share_of_atoms": 0.583, "formation_energy_eV_per_atom": -0.221, "structure_is_by_analogy": true}, {"formula": "Pd3Te2", "space_group": "R32", "share_of_atoms": 0.417, "formation_energy_eV_per_atom": -0.398, "structure_is_from": "OQMD"}], "energy_above_that_mixture_meV_per_atom": 105}, "notes_on_the_results": {"notes": ["Through its 5 Te, Ni shares faces with 1 Ni and 1 Pd, edges with 1 Ni and 4 Pd, and corners with 2 Ni (Ni–Te–Ni 111°) and 4 Pd. Through its 6 Te, Pd1 shares faces with 2 Ni, edges with 2 Ni and 2 Pd, and corners with 6 Ni and 8 Pd (Pd–Te–Pd 118 to 151°). Through its 6 Te, Pd2 shares edges with 6 Ni and 2 Pd, and corners with 2 Ni and 8 Pd (Pd–Te–Pd 118 to 151°).", "No lower state came from starting with parallel or opposed spins."]}, "run_times": {"relaxation_and_ground_state": ["The learned potential PET-OMat, first guess at the structure, which DFT may not use (8 atoms): 9 s on 4 vCPUs (Intel Xeon).", "r²SCAN single point, 4 runs (8 atoms): from 18 s (60 k-points, spin-polarised) to 30 s (216 k-points, light settings) on 4 vCPUs, summing to 1.7 min.", "r²SCAN single point, 9 runs: from 10 s (8 atoms, 200 k-points, spin-polarised, light settings) to 42 s (16 atoms, 108 k-points, spin-polarised, light settings) on 16 vCPUs, summing to 3.4 min.", "r²SCAN relaxation, 2 runs (8 atoms): 12 s (216 k-points, 5 steps) and 18 s (240 k-points, 8 steps) on 16 vCPUs (AMD EPYC).", "r²SCAN single point with band energies (8 atoms, 264 k-points, bands at 646 k-points): 27 s on 16 vCPUs (Intel Xeon).", "r²SCAN single point with density of states (8 atoms, 112 k-points, 896-point k-mesh for the density of states): 14 s on 16 vCPUs (Intel Xeon).", "r²SCAN+SOC single point with density of states (8 atoms, 112 k-points, 896-point k-mesh for the density of states): 59 s on 16 vCPUs (Intel Xeon).", "Together these used 96 vCPU-minutes."]}}